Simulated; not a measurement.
{"formula": "Cs4Na2BiP", "space_group": "P-6m2", "property": "refractive index and optical absorption", "method": {"name": "r²SCAN with spin–orbit coupling, by independent particles, with the shift that would give HSE06's gap without the coupling, and without excitons, local fields or phonons", "program": "dft", "known_error": "In our tests it missed 15 measured gaps of compounds of Tl, Pb or Bi by 0.4 eV on average, mostly too low, and eight refractive indices were 4% too high."}, "notes": ["Each transition is smeared by 0.1 eV, which limits how well an onset is placed.", "The remaining notes are on the crystal's structure and ground state.", "The ground state's two gaps alone don't show whether spin–orbit coupling has inverted the bands.", "Without spin–orbit coupling, the gap in r²SCAN+rVV10 of a compound of Pb, Bi or Po can be far wider than the real one, as it is in PbTe and Bi₂Te₃.", "With spin–orbit coupling a gap in r²SCAN+rVV10 is usually too narrow, unless the bands are inverted, so it needn't be nearer the real one than the gap without."], "caution": "Some of these results are doubtful; see the notes after them.", "values": {"refractive_index_at_long_wavelengths": 2.83, "electronic_permittivity": 8.02, "refractive_index_at_589_nm": 2.59, "refractive_index_at_589_nm_by_polarisation": {"across c": 2.65, "along c": 2.47}, "birefringence_at_long_wavelengths": 0.174, "birefringence_at_589_nm": 0.183, "abbe_number": null, "onset_of_direct_absorption_at_1_per_μm_eV": 0.81, "onset_above_band_gap_eV": 0.46, "onset_of_direct_absorption_at_10_per_μm_eV": 1.44, "direct_absorption_at_589_nm_per_μm": 33, "efficiency_of_an_ideal_solar_cell_0.5_μm_thick_by_direct_absorption_percent": 6.2}, "structure": {"cell": {"a": 5.603, "c": 12.236}, "sites": [["Cs", "2g", 0, 0, 0.3469], ["Cs", "2h", "1/3", "2/3", 0.1742], ["Na", "1e", "2/3", "1/3", 0], ["Na", "1f", "2/3", "1/3", 0.5], ["Bi", "1a", 0, 0, 0], ["P", "1d", "1/3", "2/3", 0.5]], "relaxed_in": "r²SCAN+rVV10", "starting_structure": "a calculated one from the Open Quantum Materials Database"}, "ground_state": {"method": "r²SCAN+rVV10", "program": "dft", "energy_above_hull_meV_per_atom": 44, "magnetic_order": "none"}, "notes_on_the_results": {"notes": ["Every transition is moved up by 0.11 eV, which without the coupling would make the least direct gap 0.72 eV, as in HSE06. The coupling narrows r²SCAN's least direct gap by 0.37 eV, to 0.24 eV, which the shift makes 0.35 eV. It narrows r²SCAN's band gap by 0.37 eV, and the same change turns the 0.72 eV in HSE06 into 0.35 eV.", "Direct absorption that is under 1 per μm, but can still matter in a thick piece, begins at the least direct gap of 0.35 eV. The absorption at 589 nm is rough: near that height above the edge, a sum on this k-mesh without the coupling is up to 30% off the converged absorption. The absorption that is given below without the coupling is the converged one.", "Some polarisation reaches 1 per μm at 0.62 eV, and at 0.88 eV all of them do, a spread of 0.26 eV. By axis, it is first reached at 0.62 eV across c and 0.88 eV along c.", "Up to 7 eV, the mean ε₂, smoothed by 0.1 eV, has peaks of 7.6 at 2.0 eV and 7.9 at 3.2 eV.", "Light of 589 nm lies above the direct gap, so the index there is the real part of a complex one, which we haven't tested and which can change fast with the wavelength. The mean index doesn't rise from 656 nm to 486, where it is 2.91 and 2.46, so it has no Abbe number.", "Sunlight (AM1.5G) offers 67.7 mA/cm² above the band gap of 0.35 eV, of which a film 500 nm thick on a mirror, with no reflection at its front, absorbs 58.6. With only the radiative loss of a perfect absorber with that gap, a film's efficiency would be 6.2%.", "Without the coupling, by the same functional and shift, absorption would reach 1 per μm at 1.10 eV, which is 0.38 eV above its band gap of 0.72 eV; the spread between polarisations would be 0.13 eV; at 589 nm the absorption would be 39 per μm and the index 2.92; a film's efficiency would be 19.6%.", "The coupling could be strong enough here to have inverted the bands, which this crystal's symmetry wouldn't show. If it has, this isn't an ordinary insulator's spectrum."]}, "run_times": {"this_property": ["r²SCAN single point, 2 runs (8 atoms): 10 s (32 k-points) and 17 s (147 k-points) on 4 vCPUs (Intel Xeon).", "r²SCAN single point with band energies, 2 runs (8 atoms, 108 k-points): 10 s (bands at 3 k-points) and 25 s (bands at 60 k-points) on 4 vCPUs (Intel Xeon).", "HSE06 single point with band energies (8 atoms, 75 k-points, bands at 5 k-points): 98 s on 16 vCPUs (Intel Xeon).", "r²SCAN+SOC single point with band energies (8 atoms, 75 k-points, with a search for the band edges over many further k-points): 12 s on 16 vCPUs (Intel Xeon).", "r²SCAN+SOC ground state and band symmetries (8 atoms, 72 k-points): 45 s on 16 vCPUs (Intel Xeon).", "r²SCAN+SOC single point with independent-particle optics (8 atoms, 108 k-points, 6,912-point k-mesh for the optics, 186 bands): 11 min on 16 vCPUs (Intel Xeon).", "r²SCAN single point with independent-particle optics (8 atoms, 108 k-points, 6,912-point k-mesh for the optics, 93 bands): 3.4 min on 16 vCPUs (Intel Xeon).", "r²SCAN single point with independent-particle optics (8 atoms, 147 k-points, 93 bands, k·p interpolation between the k-points): 52 s on 4 vCPUs (Intel Xeon).", "Together these used 4.7 vCPU-hours."]}}